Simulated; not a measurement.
{"property": "hyperfine couplings of a paramagnetic defect, as ESR and ENDOR would see them", "host": "wurtzite AlN", "formula": "AlN", "defect": "Hf on a site of Al next to Mg on a site of Al", "symbol": "Hf_Al–Mg_Al", "charge": 1, "spin_S": "1/2", "method": "Every coupling is calculated by DFT, and not measured, in the plane-wave PAW program VASP 6.6.1 (a patched build), with the tensors as in Szász, Hornos, Marsman and Gali (Phys. Rev. B 88, 075202). Each is under its method's name: the screened hybrid HSE06; DD-PBE0, an unscreened hybrid with a share of 1/ε∞ = 0.236 of exact exchange (with ε∞ from r²SCAN in our DFT code); the meta-GGA r²SCAN; or the GGA PBEsol. With less exact exchange a trapped carrier tends to spread further. The cell has 160 sites, on r²SCAN's lattice from our DFT code, with the Γ point alone, a cutoff of 405 eV and the PAW files Al_GW, Hf_sv, Mg_pv and N. The starting structure and the spin came from an earlier search over sites, shapes and spins, in r²SCAN and HSE06 in our DFT code. HSE06 relaxed it at that spin, aiming at forces under 0.05 eV/Å. Each method was then made self-consistent at that one structure and spin, from HSE06's orbitals. To show the one k-point's error, which is probably smaller in the hybrids, PBEsol was also run on a 2×2×2 Monkhorst–Pack mesh. The contact term includes VASP's perturbative term for the core's polarisation at N, which VASP finds with a GGA's potential in every method. It leaves out the frozen core's polarisation at Al, Hf and Mg. No quadrupole coupling is given for Hf, as the field gradient there depends too much on the PAW file or on spin–orbit coupling. The calculation is scalar-relativistic, with no spin–orbit coupling, and so has no g shift and no orbital term. It has no vibrations either. Nuclear spins, moments and abundances are from EasySpin's table, after Stone (IAEA INDC(NDS)-0658 and 0650).", "lab_check": "For nuclei other than transition-metal guests' own, the method passed its check against 73 measured couplings of 45 centres: HSE06's median error in a coupling's size was 7%, with 65 within 30%. DD-PBE0's was 7%, r²SCAN's 10% and PBEsol's 19%. HSE06's median error in 16 measured quadrupole couplings' sizes was 8%, and 58 of 71 centres had the point group of their source's model. Signs weren't checked, and many of the measured values were read from abstracts or from others' tables. Another 8 measured centres have no finished calculation.", "known_error": "In tests in HSE06 on a few centres, the largest coupling of the atom with the most spin changed by up to 7% in a cell twice as large (5 centres, in SiC, AlN, Si₃N₄ and HfO₂), by up to 3% with a higher cutoff and finer grids (9 centres), and by under 1% when relaxed further (10). In the first two of those tests, weaker couplings changed by up to 11% and 6%. All of those were at the Γ point. For five more centres in smaller cells of InGaZnO₄, In₂O₃ and ZnO, three of them at a mean-value point, the higher cutoff and finer grids changed none by over 4%. In narrower gaps the spin reaches further, and the errors are larger: for Se⁺ in Si, in PBEsol, 512 sites on a mesh changed the nearest Si's coupling by about 20%, and a weaker one by over a factor of two. Each PAW file was tested on a few small radicals or free ions, against all-electron X2C in PySCF in the same functional, with the coupling's operator by our own code. Each isotope below has VASP's error in a for the worst test with s-like spin, and for the worst with pure p or d spin, whose a comes from polarisation alone, where there was such a test. Those errors are percentages of the all-electron HSE06 value, and a positive one lies on the side away from zero. With p or d spin, much of r²SCAN's and PBEsol's difference from HSE06 in a is this error in the core's treatment, so b and the atoms' spins compare the functionals more fairly. The field gradients weren't tested in that way. Quadrupole couplings of B, Zn, Ga, Ge and In may be somewhat off. Searching 61 defects again, with three times the random moves, found a lower state at 7 of their 183 stable charges (4%).", "definitions": "Couplings are for H = S·A·I, with the state's whole spin S, and include the sign of the isotope's magnetic moment. The isotropic part a is the contact term. The axial part b is half of the dipolar principal value of largest size, so an axial tensor has a + 2b along its axis and a − b across it. At g = 2, 28.0 MHz splits a line by 1 mT. Vzz is the electric field gradient's principal value of largest size, and η is |Vxx − Vyy|/|Vzz|. In the methods other than HSE06, b and Vzz are from the principal values whose axes lie nearest to HSE06's. An atom's spin is the net spin, in electrons, of all the space that is nearer to it than to any other atom, so a vacancy's is shared among its neighbours. The parts by angular momentum are those within its PAW sphere, which misses much of a diffuse orbital and can take in some of a neighbour's. Places are in Å from the defect's middle. They and the axes are in the Cartesian frame of the primitive cell below. A small v is a vacancy.", "notes": ["The quadrupole coupling of Al may be somewhat too small, through its PAW file."], "structure_in_HSE06": {"in_words": "One Hf lies on a 4-fold site of Al, with 5 N at 2.01 to 2.92 Å. One Mg lies on a 4-fold site of Al, with 4 N at 1.99 to 2.18 Å. Those two atoms are 3.12 Å apart.", "atoms_as_element_x_y_z_spin": ["Hf 0.80 0.47 -1.25 0.00", "Mg -0.80 -0.47 1.25 0.03", "N -2.44 0.52 0.70 0.04", "N -0.77 -2.38 0.70 0.04", "N 0.89 0.52 0.76 0.02", "N 2.47 -0.52 -1.82 0.00", "N 0.79 2.41 -1.82 0.00", "N -0.89 -0.52 -1.78 0.00", "N -0.77 -0.44 3.44 0.65"]}, "spin_on_all_atoms_by_element": {"HSE06": {"Al": -0.01, "Hf": 0.0, "Mg": 0.03, "N": 0.98}, "DD-PBE0": {"Al": -0.01, "Hf": 0.0, "Mg": 0.03, "N": 0.98}, "r²SCAN": {"Al": -0.01, "Hf": 0.0, "Mg": 0.02, "N": 0.98}, "PBEsol": {"Al": 0.01, "Hf": 0.0, "Mg": 0.02, "N": 0.96}, "PBEsol on the mesh": {"Al": 0.02, "Hf": 0.0, "Mg": 0.02, "N": 0.96}}, "isotopes": {"²⁵Mg": {"I": "5/2", "γ/2π_MHz/T": -2.608, "Q_barn": 0.199, "natural_abundance_percent": 10.0, "tests_on_radicals": {"with s-like spin": {"all_electron_a_in_HSE06_MHz": -177, "VASP's_error_percent": {"HSE06": 0, "r²SCAN": -6, "PBEsol": 0}}, "VASP's_error_in_b_in_HSE06_percent": 1}}, "¹⁷⁷Hf": {"I": "7/2", "γ/2π_MHz/T": 1.728, "Q_barn": 3.37, "natural_abundance_percent": 18.6, "tests_on_radicals": {"with pure d spin": "none", "with s-like spin": {"all_electron_a_in_HSE06_MHz": 511, "VASP's_error_percent": {"HSE06": 10, "r²SCAN": 10, "PBEsol": 12}}, "VASP's_error_in_b_in_HSE06_percent": -7}}, "¹⁴N": {"I": "1", "γ/2π_MHz/T": 3.078, "Q_barn": 0.02044, "natural_abundance_percent": 99.632, "tests_on_radicals": {"with s-like spin": {"all_electron_a_in_HSE06_MHz": 127, "VASP's_error_percent": {"HSE06": 2, "r²SCAN": 13, "PBEsol": 5}}, "with pure p spin": {"all_electron_a_in_HSE06_MHz": 26.2, "VASP's_error_percent": {"HSE06": 6, "r²SCAN": 67, "PBEsol": 22}}, "VASP's_error_in_b_in_HSE06_percent": 3}}, "²⁷Al": {"I": "5/2", "γ/2π_MHz/T": 11.103, "Q_barn": 0.1466, "natural_abundance_percent": 100.0, "tests_on_radicals": {"with s-like spin": {"all_electron_a_in_HSE06_MHz": 640, "VASP's_error_percent": {"HSE06": -1, "r²SCAN": -5, "PBEsol": 0}}, "with pure p spin": {"all_electron_a_in_HSE06_MHz": -118, "VASP's_error_percent": {"HSE06": 4, "r²SCAN": 11, "PBEsol": -4}}, "VASP's_error_in_b_in_HSE06_percent": 0}}}, "about_the_shells": "No symmetry was imposed on the runs. The approximate point group has those of the crystal's operations that keep the nearby atoms within 0.07 Å (0.2 Å in a flexible network, if its bonds match), and the main spins and their couplings within 15%, in HSE06 or on a mesh if one was run. Spins and tensors are averaged over it, since the supercell and its k-point often have less symmetry than the defect. Where they split like nuclei by more than that, the group found is too low. A shell is the nuclei of one element that lie about as far from the defect's middle and whose principal values match within about 5% of the largest, by symmetry or by chance. Its values are their mean, and its place, neighbours and axis are those of one of them. Only the defect's own atoms, those with the most spin and the most strongly coupled are given, and none that lies nearly as close to the defect's image in the next cell. The values are for one frozen structure, whose spin can be gathered on fewer atoms than ESR finds. A real centre that hops or tunnels between like distortions shows their average, and one on another of the host's sites may differ.", "approximate_point_group": "Cs", "shells": [{"nucleus": "²⁵Mg", "count": 1, "role": "the defect's own", "place_Å": "-0.80 -0.47 1.25", "from_the_nearest_atom_with_the_most_spin_Å": 2.18, "neighbours": "4 N at 1.99 to 2.18 Å", "spin_on_each_atom": {"HSE06": 0.028, "DD-PBE0": 0.028, "r²SCAN": 0.024, "PBEsol": 0.021, "PBEsol on the mesh": 0.023}, "spin_in_its_sphere_in_HSE06": {"s": -0.003, "p": 0.008, "d": 0.005}, "isotropic_a_MHz": {"HSE06": 7.78, "DD-PBE0": 7.78, "r²SCAN": 6.37, "PBEsol": 3.82, "PBEsol on the mesh": 4.28}, "axial_b_MHz": {"HSE06": -2.21, "DD-PBE0": -2.2, "r²SCAN": -1.93, "PBEsol": -1.44, "PBEsol on the mesh": -1.58}, "principal_values_in_HSE06_MHz": [10.0, 9.97, 3.36], "axis_of_b_in_HSE06": "0.09 0.05 1.00", "quadrupole_coupling_eQVzz/h_MHz": {"HSE06": 19.1, "DD-PBE0": 18.9, "r²SCAN": 17.0, "PBEsol": 13.6, "PBEsol on the mesh": 14.3}, "η_in_HSE06": 0.31}, {"nucleus": "¹⁷⁷Hf", "count": 1, "role": "the defect's own", "place_Å": "0.80 0.47 -1.25", "from_the_nearest_atom_with_the_most_spin_Å": 5.03, "neighbours": "5 N at 2.01 to 2.92 Å", "spin_on_each_atom": {"HSE06": 0.002, "DD-PBE0": 0.002, "r²SCAN": 0.002, "PBEsol": 0.002, "PBEsol on the mesh": 0.003}, "spin_in_its_sphere_in_HSE06": {"d": 0.002}, "isotropic_a_MHz": {"HSE06": 4.75, "DD-PBE0": 4.88, "r²SCAN": 4.89, "PBEsol": 3.63, "PBEsol on the mesh": 5.38}, "axial_b_MHz": {"HSE06": 0.59, "DD-PBE0": 0.6, "r²SCAN": 0.61, "PBEsol": 0.52, "PBEsol on the mesh": 0.7}, "principal_values_in_HSE06_MHz": [5.93, 4.16, 4.15], "axis_of_b_in_HSE06": "0.44 0.26 0.86"}, {"nucleus": "¹⁴N", "count": 1, "role": "the one with the most spin in HSE06", "place_Å": "-0.77 -0.44 3.44", "neighbours": "3 Al at 1.91 Å and 1 Mg at 2.18 Å", "spin_on_each_atom": {"HSE06": 0.652, "DD-PBE0": 0.648, "r²SCAN": 0.538, "PBEsol": 0.39, "PBEsol on the mesh": 0.423}, "spin_in_its_sphere_in_HSE06": {"s": 0.015, "p": 0.431}, "isotropic_a_MHz": {"HSE06": 17.1, "DD-PBE0": 16.4, "r²SCAN": 30.4, "PBEsol": 8.85, "PBEsol on the mesh": 9.93}, "core's_part_of_a_in_HSE06_MHz": -30.8, "axial_b_MHz": {"HSE06": 31.0, "DD-PBE0": 30.9, "r²SCAN": 26.1, "PBEsol": 18.2, "PBEsol on the mesh": 19.8}, "principal_values_in_HSE06_MHz": [79.1, -13.8, -13.8], "axis_of_b_in_HSE06": "0.00 0.00 1.00", "quadrupole_coupling_eQVzz/h_MHz": {"HSE06": 5.16, "DD-PBE0": 5.14, "r²SCAN": 4.16, "PBEsol": 2.83, "PBEsol on the mesh": 3.12}, "η_in_HSE06": 0.01}, {"nucleus": "²⁷Al", "count": 1, "place_Å": "0.85 0.50 3.82", "from_the_nearest_atom_with_the_most_spin_Å": 1.91, "neighbours": "4 N at 1.87 to 1.91 Å", "spin_on_each_atom": {"HSE06": -0.004, "DD-PBE0": -0.004, "r²SCAN": -0.004, "PBEsol": 0.001, "PBEsol on the mesh": 0.0}, "spin_in_its_sphere_in_HSE06": {"s": -0.003, "p": -0.005, "d": 0.004}, "isotropic_a_MHz": {"HSE06": -27.1, "DD-PBE0": -26.9, "r²SCAN": -23.4, "PBEsol": -16.0, "PBEsol on the mesh": -16.8}, "axial_b_MHz": {"HSE06": 1.06, "DD-PBE0": 1.06, "r²SCAN": 0.75, "PBEsol": 0.59, "PBEsol on the mesh": 0.66}, "principal_values_in_HSE06_MHz": [-28.6, -27.6, -24.9], "axis_of_b_in_HSE06": "0.83 0.48 0.29", "quadrupole_coupling_eQVzz/h_MHz": {"HSE06": 5.63, "DD-PBE0": 5.63, "r²SCAN": 4.95, "PBEsol": 4.48, "PBEsol on the mesh": 4.55}, "η_in_HSE06": 0.34}, {"nucleus": "²⁷Al", "count": 2, "place_Å": "-0.76 -2.32 3.82", "from_the_nearest_atom_with_the_most_spin_Å": 1.91, "neighbours": "4 N at 1.87 to 1.91 Å", "spin_on_each_atom": {"HSE06": -0.004, "DD-PBE0": -0.004, "r²SCAN": -0.004, "PBEsol": 0.0, "PBEsol on the mesh": 0.0}, "spin_in_its_sphere_in_HSE06": {"s": -0.003, "p": -0.005, "d": 0.004}, "isotropic_a_MHz": {"HSE06": -26.2, "DD-PBE0": -26.0, "r²SCAN": -22.5, "PBEsol": -15.5, "PBEsol on the mesh": -16.5}, "axial_b_MHz": {"HSE06": 1.04, "DD-PBE0": 1.04, "r²SCAN": 0.68, "PBEsol": 0.49, "PBEsol on the mesh": 0.56}, "principal_values_in_HSE06_MHz": [-27.7, -26.8, -24.1], "axis_of_b_in_HSE06": "0.00 0.96 -0.28", "quadrupole_coupling_eQVzz/h_MHz": {"HSE06": 5.96, "DD-PBE0": 5.95, "r²SCAN": 5.21, "PBEsol": 4.69, "PBEsol on the mesh": 4.82}, "η_in_HSE06": 0.38}, {"nucleus": "²⁷Al", "count": 1, "place_Å": "-0.76 -0.44 6.29", "from_the_nearest_atom_with_the_most_spin_Å": 2.85, "neighbours": "4 N at 1.89 to 1.90 Å", "spin_on_each_atom": {"HSE06": -0.005, "DD-PBE0": -0.005, "r²SCAN": -0.005, "PBEsol": -0.003, "PBEsol on the mesh": -0.002}, "spin_in_its_sphere_in_HSE06": {"s": 0.001, "p": -0.002, "d": -0.001}, "isotropic_a_MHz": {"HSE06": 9.2, "DD-PBE0": 9.28, "PBEsol": 4.09, "PBEsol on the mesh": 6.09}, "axial_b_MHz": {"HSE06": 0.44, "DD-PBE0": 0.44, "r²SCAN": 0.4, "PBEsol": 0.32, "PBEsol on the mesh": 0.37}, "principal_values_in_HSE06_MHz": [10.1, 8.76, 8.76], "axis_of_b_in_HSE06": "0.00 0.00 1.00", "quadrupole_coupling_eQVzz/h_MHz": {"HSE06": 1.28, "DD-PBE0": 1.28, "r²SCAN": 1.45, "PBEsol": 1.61, "PBEsol on the mesh": 1.54}, "η_in_HSE06": 0.19}, {"nucleus": "¹⁴N", "count": 1, "place_Å": "0.79 0.46 5.70", "from_the_nearest_atom_with_the_most_spin_Å": 2.89, "neighbours": "4 Al at 1.89 to 1.90 Å", "spin_on_each_atom": {"HSE06": 0.062, "DD-PBE0": 0.062, "r²SCAN": 0.068, "PBEsol": 0.065, "PBEsol on the mesh": 0.067}, "spin_in_its_sphere_in_HSE06": {"s": 0.002, "p": 0.046}, "isotropic_a_MHz": {"HSE06": 2.6, "DD-PBE0": 2.52, "r²SCAN": 3.93, "PBEsol": 1.53, "PBEsol on the mesh": 1.43}, "core's_part_of_a_in_HSE06_MHz": -3.37, "axial_b_MHz": {"HSE06": 3.48, "DD-PBE0": 3.5, "r²SCAN": 3.78, "PBEsol": 3.41, "PBEsol on the mesh": 3.48}, "principal_values_in_HSE06_MHz": [9.56, -0.9, -0.87], "axis_of_b_in_HSE06": "0.45 0.26 0.85", "quadrupole_coupling_eQVzz/h_MHz": {"HSE06": 0.43, "DD-PBE0": 0.43, "r²SCAN": 0.45, "PBEsol": 0.41, "PBEsol on the mesh": 0.4}, "η_in_HSE06": 0.07}, {"nucleus": "¹⁴N", "count": 2, "place_Å": "-2.32 0.46 5.70", "from_the_nearest_atom_with_the_most_spin_Å": 2.89, "neighbours": "4 Al at 1.89 to 1.90 Å", "spin_on_each_atom": {"HSE06": 0.059, "DD-PBE0": 0.059, "r²SCAN": 0.063, "PBEsol": 0.06, "PBEsol on the mesh": 0.063}, "spin_in_its_sphere_in_HSE06": {"s": 0.002, "p": 0.044}, "isotropic_a_MHz": {"HSE06": 2.56, "DD-PBE0": 2.47, "r²SCAN": 3.68, "PBEsol": 1.44, "PBEsol on the mesh": 1.39}, "core's_part_of_a_in_HSE06_MHz": -3.21, "axial_b_MHz": {"HSE06": 3.33, "DD-PBE0": 3.34, "r²SCAN": 3.5, "PBEsol": 3.11, "PBEsol on the mesh": 3.3}, "principal_values_in_HSE06_MHz": [9.22, -0.79, -0.76], "axis_of_b_in_HSE06": "-0.45 0.27 0.85", "quadrupole_coupling_eQVzz/h_MHz": {"HSE06": 0.4, "DD-PBE0": 0.4, "r²SCAN": 0.4, "PBEsol": 0.38, "PBEsol on the mesh": 0.38}, "η_in_HSE06": 0.25}], "agreement_between_methods": {"about": "Each is against HSE06. The overlap is 1 − Σ|s − s′|/Σ(|s| + |s′|) over all atoms, and is 1 where their spins are the same. The counts and the mean are over the shells above that have a principal value of 5 MHz or more in HSE06, and the mean is of the changes' sizes, in the principal value whose axis lies nearest to that of HSE06's largest. DD-PBE0 has nearly HSE06's share of exact exchange in this host, so their agreement is little test.", "DD-PBE0": {"overlap_of_the_atoms'_spins": 1.0, "shells_with_the_same_sign_of_a": "8 of 8", "same_strongest_shell": true, "mean_change_in_the_largest_principal_value_percent": 1}, "r²SCAN": {"overlap_of_the_atoms'_spins": 0.88, "shells_with_the_same_sign_of_a": "8 of 8", "same_strongest_shell": true, "mean_change_in_the_largest_principal_value_percent": 14}, "PBEsol": {"overlap_of_the_atoms'_spins": 0.73, "shells_with_the_same_sign_of_a": "8 of 8", "same_strongest_shell": true, "mean_change_in_the_largest_principal_value_percent": 35}}, "host_crystal": {"space_group": "P6_3mc", "primitive_cell_Å": ["3.1071 0.0000 0.0000", "-1.5536 2.6908 0.0000", "0.0000 0.0000 4.9789"], "supercell_matrix": [[-4, 0, 0], [1, -2, 2], [2, 5, 0]], "nearest_image_Å": 12.4}, "run_times": ["a rough start in PBEsol or PBEsol+U, an HSE06 relaxation, and the couplings in HSE06 and then in the three other methods, and in PBEsol on a mesh, in VASP (160 atoms): 5,150 s on 16 vCPUs (AMD EPYC)."]}